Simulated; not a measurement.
{"formula": "Ni8Pt2Ge", "space_group": "C2/m", "property": "band gap", "method": {"name": "HSE06, without phonons or spin–orbit coupling", "program": "dft", "known_error": "In our tests HSE06 closed several narrow gaps, of up to 0.3 eV, and an optical one of 0.75 eV. A zero can also be false where the real crystal has a lower symmetry."}, "notes": ["The remaining notes are on the crystal's structure and ground state.", "r²SCAN can give a metal moments that are too large, or that the real one lacks, and can choose the wrong order."], "structure": {"cell": {"a": 12.922, "b": 3.627, "c": 5.713, "beta": 106.16}, "sites": [["Ni", "4i", 0.0861, 0, 0.4453], ["Ni", "4i", 0.176, 0, 0.9099], ["Ni", "4i", 0.3675, 0, 0.8268], ["Ni", "4i", 0.4585, 0, 0.2749], ["Pt", "4i", 0.2779, 0, 0.355], ["Ge", "2a", 0, 0, 0]], "relaxed_in": "r²SCAN", "starting_structure": "a calculated one from the Alexandria database"}, "values": {"band_gap_eV": 0.0}, "ground_state": {"method": "r²SCAN", "program": "dft", "energy_above_hull_meV_per_atom": 39, "band_gap_eV": 0.0, "band_gap_with_spin_orbit_eV": 0.0, "magnetic_order": "ferromagnetic"}, "notes_on_the_results": {"notes": ["Neither spin has a gap at the Fermi level in HSE06.", "HSE06's result is from a start with a U on the d or f orbitals (but none in the result), which ends 3 meV per atom below the usual start, with no atom moved."]}, "run_times": {"this_property": ["HSE06 single point with band energies, 2 runs (11 atoms, 135 k-points, bands at 14 k-points, spin-polarised): 1.7 to 3.5 min each on 16 vCPUs (AMD EPYC).", "HSE06 single point (11 atoms, 135 k-points, spin-polarised): 96 s on 16 vCPUs (AMD EPYC).", "Together these used 1.8 vCPU-hours."]}}